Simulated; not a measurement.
{"material": "amorphous SiO₂/largely crystalline HfO₂ with an oxide layer of 75% Sc and 25% Zr", "family": "dipole layers between amorphous silica and largely crystalline hafnia", "design": {"dopant": "Sc", "codopant": "Zr", "share": 25}, "added_cations_1e14_per_cm2": {"Sc": 5.44, "Zr": 1.81}, "method": "Learned potentials made this structure. NEP89 quenched the two films, and PET-MAD relaxed them, and then, with every mass set to 25 u, melted the middle of the stack at 5000 K, held it at 3200 K for 4.5 ps, cooled it to 1400 K in 9 ps and then to 100 K, and relaxed it. r²SCAN at 500 eV (PAW, Γ point, dipole correction) then relaxed it for up to 12 steps, towards 0.12 eV/Å. Atoms tagged 0 stayed where the potentials put them, and those tagged 2 moved as one body. The undoped stacks' and crystalline oxides' values were calculated beforehand in the DFT code, with the same PAW files. A threshold shift is the vacuum step of a blank, which is the same stack with a layer of HfO₂, less this stack's.", "check_against_measurements": "This method missed its check: for six elements, differences between mean shifts were 0.32 V off, where 0.25 was allowed and predicting no change gives 0.44. That supports a large change's direction, and not its size. The other quantities are unchecked. Measured with Sc alone, in other stacks: −0.05 V for a whole film of its oxide, with fixed charge taken out (Adachi et al., ECS Transactions 11(4), 157, 2007). No measured shift was compared for Zr.", "limits": "There is no silicon channel, gate metal or fixed charge, and the layer was put at the interface by hand. The potentials have no explicit long-range electrostatics. PET-MAD's energies favour large dipoles more than r²SCAN's do, so it probably exaggerates differences between layers. The slab's free faces can set its gap. The melt's height is fixed by an assumed volume for each oxide, which the added thickness mostly repeats.", "note": "This is one small glass. Its step scatters from glass to glass by 0.6 to 1.2 V, depending on the layer, so only the mean of many is a prediction. A state's shares are as the DFT code divides it among the atoms, and another division would give other shares.", "zero_of_the_shifts": "The blank only adds HfO₂ to HfO₂, which should shift nothing, yet its vacuum step lies 0.26 ± 0.05 V from that of the stack with no layer, for an unknown cause. So the zero of these shifts is unsure by about that much, and those from the blank were mostly more negative than the measured ones. This layer's mean shift is negative from the blank and positive from the stack with no layer, so the calculation doesn't show which way it moves a threshold.", "threshold_shift_of_all_cells_V": {"mean": -0.124, "standard_error": 0.065, "cells": 127, "mean_from_the_stack_with_no_layer": 0.14}, "r2SCAN": {"vacuum_step_hafnia_less_silica_eV": -1.992, "slab_gap_eV": 4.353, "highest_filled_state_shares": {"O": 0.95, "Si": 0.0, "Hf": 0.04, "Sc": 0.0, "Zr": 0.0}, "lowest_empty_state_shares": {"O": 0.27, "Si": 0.01, "Hf": 0.13, "Sc": 0.54, "Zr": 0.05}, "threshold_shift_V": 0.096, "largest_force_left_eV_per_angstrom": 0.088, "dopants": {"Sc": {"effective_coordination_number": 5.09, "oxygen_bond_angstrom": 2.077, "share_of_its_oxygens_on_Si": 0.55, "share_of_its_oxygens_on_Hf": 0.45}, "Zr": {"effective_coordination_number": 5.15, "oxygen_bond_angstrom": 2.087, "share_of_its_oxygens_on_Si": 0.5, "share_of_its_oxygens_on_Hf": 0.5}}, "Si_O_Si_bridges": 40, "oxygens_on_one_Si": 16, "O_O_bonds": 0}, "structure_from_the_learned_potentials": {"cell_angstrom": [10.5, 10.5, 29.0], "elements": "O O O O Si Si O Si Si Si Si O O Si O O O O Si O O O Si O O O Si Si O Si Si Si Si O O O O Si O O O Si O Si O O O O Si O O O O O O Si Si O Si O O O O O Si O O O O Si O O Hf O O O O O O O O O O O O O O Hf O Hf O Hf O O Hf O O O O O Hf Hf O Hf O O O O O Hf O Hf Hf Hf O Hf O Hf O Hf O O O O O O Hf Hf Hf O Hf O O O Hf Hf Hf O O O O Hf Hf O O Sc O Zr O O O O Zr Sc O O O O O O O Sc Sc Sc Sc", "tags": "111001101011111101001001001001000101011101111011100000110100111010100101112111121122211222112212121121212222222112221212121211122212112121121112111111111111111111111", "positions_angstrom": [[1.134, 3.286, 10.651], [0.565, 8.527, 12.12], [8.836, 7.194, 11.564], [1.158, 9.436, 7.424], [10.282, 9.322, 8.23], [7.26, 7.259, 12.025], [0.538, 0.746, 11.74], [3.871, 9.848, 6.738], [10.399, 3.664, 16.331], [7.702, 5.45, 6.69], [3.64, 0.308, 9.581], [4.234, 7.319, 10.979], [0.79, 5.954, 11.197], [3.07, 5.86, 15.005], [4.544, 1.25, 14.175], [8.756, 2.037, 12.535], [6.388, 6.367, 6.491], [0.764, 3.938, 17.758], [8.786, 3.986, 9.083], [4.925, 8.612, 6.568], [10.186, 4.742, 9.202], [4.45, 1.598, 9.06], [5.206, 7.167, 7.251], [8.83, 9.987, 11.947], [5.641, 7.363, 8.816], [8.546, 9.056, 5.65], [4.75, 8.724, 11.689], [4.771, 2.083, 7.547], [7.656, 3.997, 5.955], [1.068, 4.781, 10.011], [1.164, 9.407, 5.812], [3.706, 4.853, 8.147], [9.131, 0.048, 6.053], [4.734, 5.024, 9.431], [3.899, 6.18, 7.211], [8.079, 3.491, 10.439], [9.299, 10.493, 7.683], [7.801, 3.254, 12.019], [6.906, 0.596, 13.612], [6.207, 2.95, 15.009], [9.624, 7.906, 7.77], [10.348, 9.826, 11.378], [3.366, 4.356, 14.456], [8.447, 0.554, 13.112], [2.67, 2.206, 12.344], [0.422, 7.996, 5.404], [2.22, 0.948, 9.965], [6.529, 6.114, 11.092], [5.281, 6.415, 10.092], [3.931, 3.467, 7.315], [6.352, 2.299, 7.414], [4.395, 0.877, 6.503], [0.125, 0.099, 5.347], [2.744, 9.601, 5.554], [9.284, 0.166, 14.429], [1.65, 1.836, 11.193], [9.46, 7.758, 6.134], [4.335, 10.021, 10.796], [7.792, 2.586, 6.761], [8.871, 6.288, 5.914], [8.203, 4.514, 12.903], [6.249, 2.784, 12.371], [1.758, 0.559, 14.467], [8.246, 1.367, 5.771], [5.953, 1.911, 13.721], [8.867, 2.793, 7.972], [4.56, 6.113, 15.637], [2.251, 5.004, 8.845], [7.91, 5.144, 8.295], [10.373, 7.002, 12.117], [3.472, 9.816, 8.326], [10.406, 9.461, 9.813], [2.29, 2.292, 18.199], [2.037, 5.704, 16.261], [1.69, 9.366, 23.65], [3.196, 7.606, 18.128], [3.425, 2.353, 19.899], [5.972, 7.526, 17.814], [6.008, 2.405, 19.733], [6.932, 5.867, 23.653], [3.525, 9.365, 20.047], [0.727, 2.294, 19.633], [2.004, 7.615, 21.834], [9.748, 9.37, 23.601], [9.744, 5.875, 23.608], [2.295, 7.08, 14.291], [0.662, 5.764, 19.729], [5.785, 0.618, 23.222], [4.535, 4.125, 21.64], [8.377, 5.871, 22.131], [5.93, 5.83, 19.663], [4.692, 7.665, 19.509], [4.534, 0.618, 21.635], [7.26, 4.12, 21.838], [7.375, 5.948, 18.204], [7.259, 0.619, 21.837], [3.417, 5.863, 19.99], [4.49, 5.878, 23.599], [8.647, 5.971, 19.958], [6.026, 0.863, 17.768], [5.788, 4.119, 23.225], [4.774, 0.578, 19.555], [7.258, 7.619, 21.84], [4.848, 4.118, 19.565], [2.008, 0.618, 21.833], [9.787, 0.619, 21.647], [9.746, 2.369, 23.602], [6.933, 9.369, 23.653], [2.005, 4.122, 21.828], [3.122, 9.367, 22.117], [4.491, 9.37, 23.59], [10.049, 0.522, 19.492], [1.999, 9.239, 17.643], [0.542, 0.617, 23.228], [9.786, 4.122, 21.648], [5.784, 7.618, 23.226], [8.589, 0.501, 18.034], [0.543, 4.118, 23.229], [0.872, 9.068, 15.885], [0.54, 7.616, 23.232], [0.914, 0.735, 17.589], [1.689, 5.864, 23.652], [8.741, 9.352, 20.007], [1.689, 2.371, 23.645], [3.378, 0.468, 18.06], [3.436, 4.192, 18.033], [7.51, 2.347, 18.264], [3.125, 5.869, 22.12], [8.375, 9.369, 22.129], [4.492, 2.37, 23.589], [10.025, 4.059, 19.577], [6.933, 2.369, 23.649], [5.979, 9.403, 19.547], [6.076, 4.016, 17.736], [8.377, 2.369, 22.128], [9.948, 7.637, 19.482], [3.124, 2.37, 22.115], [8.684, 2.304, 19.946], [9.93, 5.108, 15.788], [9.787, 7.616, 21.647], [0.7, 7.338, 17.743], [2.114, 5.868, 18.341], [7.243, 9.38, 17.99], [4.534, 7.618, 21.637], [6.433, 9.419, 16.123], [4.769, 0.367, 16.165], [8.539, 4.183, 18.214], [4.858, 3.933, 16.098], [6.392, 8.608, 11.705], [4.146, 8.876, 13.165], [10.15, 6.657, 13.717], [9.302, 2.465, 16.474], [0.161, 0.8, 15.634], [2.559, 9.183, 14.278], [0.973, 2.818, 15.405], [0.728, 9.35, 19.339], [7.123, 7.065, 13.662], [7.301, 6.014, 16.102], [3.497, 9.362, 16.03], [8.53, 7.717, 17.992], [3.672, 2.322, 16.348], [2.724, 2.332, 14.245], [0.559, 6.985, 15.611], [8.43, 5.621, 14.415], [6.072, 7.504, 15.566]]}, "structure_after_r2SCAN": {"cell_angstrom": [10.5, 10.5, 29.0], "elements": "O O O O Si Si O Si Si Si Si O O Si O O O O Si O O O Si O O O Si Si O Si Si Si Si O O O O Si O O O Si O Si O O O O Si O O O O O O Si Si O Si O O O O O Si O O O O Si O O Hf O O O O O O O O O O O O O O Hf O Hf O Hf O O Hf O O O O O Hf Hf O Hf O O O O O Hf O Hf Hf Hf O Hf O Hf O Hf O O O O O O Hf Hf Hf O Hf O O O Hf Hf Hf O O O O Hf Hf O O Sc O Zr O O O O Zr Sc O O O O O O O Sc Sc Sc Sc", "tags": "111001101011111101001001001001000101011101111011100000110100111010100101112111121122211222112212121121212222222112221212121211122212112121121112111111111111111111111", "positions_angstrom": [[1.177, 3.195, 10.581], [0.791, 8.457, 12.04], [9.047, 7.069, 11.494], [1.158, 9.436, 7.424], [10.282, 9.322, 8.23], [7.458, 7.147, 11.91], [0.636, 0.703, 11.765], [3.871, 9.848, 6.738], [10.783, 3.446, 16.192], [7.702, 5.45, 6.69], [3.728, 0.261, 9.586], [4.387, 7.24, 11.006], [0.964, 5.866, 11.185], [3.455, 5.623, 14.84], [4.739, 1.005, 14.014], [8.878, 1.884, 12.496], [6.388, 6.367, 6.491], [1.226, 3.658, 17.566], [8.786, 3.986, 9.083], [4.925, 8.612, 6.568], [10.184, 4.733, 9.258], [4.45, 1.598, 9.06], [5.206, 7.167, 7.251], [9.018, 9.811, 11.963], [5.641, 7.363, 8.816], [8.546, 9.056, 5.65], [4.984, 8.657, 11.605], [4.771, 2.083, 7.547], [7.656, 3.997, 5.955], [1.104, 4.71, 9.991], [1.164, 9.407, 5.812], [3.706, 4.853, 8.147], [9.131, 0.048, 6.053], [4.766, 4.989, 9.408], [3.899, 6.18, 7.211], [8.121, 3.393, 10.412], [9.299, 10.493, 7.683], [7.921, 3.095, 11.979], [7.09, 0.348, 13.528], [6.479, 2.596, 14.939], [9.624, 7.906, 7.77], [10.522, 9.761, 11.36], [3.751, 4.114, 14.32], [8.644, 0.397, 13.097], [2.82, 2.184, 12.231], [0.422, 7.996, 5.404], [2.284, 0.809, 10.002], [6.688, 6.021, 10.986], [5.382, 6.348, 10.059], [3.931, 3.467, 7.315], [6.352, 2.299, 7.414], [4.395, 0.877, 6.503], [0.125, 0.099, 5.347], [2.744, 9.601, 5.554], [9.496, 0.043, 14.414], [1.731, 1.78, 11.161], [9.46, 7.758, 6.134], [4.52, 9.957, 10.739], [7.792, 2.586, 6.761], [8.871, 6.288, 5.914], [8.335, 4.35, 12.861], [6.383, 2.59, 12.296], [2.021, 0.331, 14.298], [8.246, 1.367, 5.771], [6.146, 1.662, 13.606], [8.867, 2.793, 7.972], [4.94, 5.876, 15.49], [2.251, 5.004, 8.845], [7.91, 5.144, 8.295], [10.584, 6.946, 12.052], [3.472, 9.816, 8.326], [10.484, 9.436, 9.8], [2.823, 2.034, 18.054], [2.455, 5.456, 16.12], [2.347, 9.114, 23.479], [3.725, 7.398, 17.976], [4.027, 2.112, 19.724], [6.48, 7.299, 17.65], [6.603, 2.171, 19.571], [7.589, 5.616, 23.482], [4.145, 9.126, 19.891], [1.307, 2.064, 19.499], [2.661, 7.363, 21.662], [10.404, 9.119, 23.429], [10.401, 5.623, 23.436], [2.653, 6.844, 14.149], [1.254, 5.496, 19.565], [6.442, 0.366, 23.05], [5.192, 3.873, 21.469], [9.034, 5.619, 21.96], [6.525, 5.578, 19.495], [5.256, 7.436, 19.338], [5.191, 0.366, 21.464], [7.917, 3.868, 21.666], [7.914, 5.727, 18.027], [7.916, 0.367, 21.666], [4.022, 5.631, 19.812], [5.147, 5.626, 23.427], [9.246, 5.749, 19.783], [6.552, 0.648, 17.576], [6.446, 3.867, 23.053], [5.366, 0.351, 19.375], [7.916, 7.368, 21.668], [5.438, 3.866, 19.385], [2.665, 0.366, 21.662], [10.444, 0.367, 21.476], [10.403, 2.117, 23.43], [7.59, 9.118, 23.482], [2.662, 3.87, 21.656], [3.779, 9.115, 21.946], [5.148, 9.118, 23.419], [10.615, 0.284, 19.313], [2.488, 9.003, 17.463], [1.199, 0.365, 23.057], [10.443, 3.87, 21.477], [6.441, 7.367, 23.054], [9.151, 0.204, 17.821], [1.2, 3.866, 23.057], [1.236, 8.842, 15.764], [1.197, 7.364, 23.06], [1.429, 0.513, 17.436], [2.346, 5.612, 23.48], [9.35, 9.111, 19.855], [2.346, 2.119, 23.473], [3.918, 0.21, 17.911], [3.952, 3.959, 17.881], [8.075, 2.099, 18.034], [3.782, 5.617, 21.948], [9.032, 9.118, 21.958], [5.149, 2.118, 23.418], [10.578, 3.822, 19.396], [7.59, 2.117, 23.477], [6.578, 9.18, 19.356], [6.569, 3.762, 17.54], [9.034, 2.117, 21.956], [10.5, 7.412, 19.314], [3.781, 2.119, 21.944], [9.272, 2.034, 19.733], [10.315, 4.892, 15.641], [10.444, 7.364, 21.476], [1.232, 7.111, 17.605], [2.676, 5.656, 18.188], [7.752, 9.147, 17.752], [5.191, 7.366, 21.466], [6.817, 9.19, 15.956], [5.189, 0.152, 16.004], [9.038, 3.974, 18.082], [5.214, 3.712, 15.992], [6.622, 8.507, 11.561], [4.475, 8.792, 13.111], [10.426, 6.597, 13.651], [9.67, 2.255, 16.403], [0.49, 0.556, 15.538], [2.848, 8.986, 14.137], [1.25, 2.578, 15.196], [1.308, 9.12, 19.194], [7.371, 6.924, 13.542], [7.697, 5.816, 15.943], [3.879, 9.165, 15.853], [9.064, 7.496, 17.804], [3.999, 2.093, 16.204], [2.993, 2.126, 14.116], [0.958, 6.747, 15.508], [8.772, 5.496, 14.281], [6.418, 7.29, 15.422]]}, "run_times": ["melt and quench of 2 cells with the learned potential PET-MAD, 64 runs (165 atoms): 1,986 to 4,777 s each on 4 vCPUs (AMD EPYC, Intel Xeon).", "r²SCAN relaxation, 128 runs (165 atoms): 116 to 967 s each on 16 vCPUs (AMD EPYC, Intel Xeon).", "HSE06 single point, 4 runs (165 atoms): 430 to 681 s each on 16 vCPUs (AMD EPYC)."]}